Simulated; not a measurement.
{"step": "Cu(dmap)2* + H* → Cu(dmap)* + Hdmap*", "covered_by": "H*, 30 in the cell, or 16.4 a nm²", "abbreviations": {"Hdmap": "1-dimethylamino-2-propanol, C5H13NO", "dmap": "1-dimethylamino-2-propoxide, C5H12NO"}, "face": "θ-CuAl₂(001)", "about": "Part of a network of reactions for the thermal atomic layer deposition of CuAl2 on itself. The slab was cut from the crystal at rev-vdW-DF2's lattice (a = 6.044, c = 4.870 Å), and is 7.1 Å thick, with its lowest 55% of atoms held and Al outermost. In rev-vdW-DF2 it had the lowest surface energy of 29 endings of 9 low-index faces that aren't polar, each in its smallest cell, at chemical potentials midway between those of the film's equilibria with its two neighbouring solids. In rev-vdW-DF2's tests of this slab with Cl, CO and an adatom, a finer k-mesh than the energies' moved an energy of adsorption by up to 0.07 eV (5.8%), a wider cell (where the site was the same) by 0.02 eV (1.8%), and more held layers by 0.10 eV (8.0%), where the percentages are of those energies' mean size. The film is taken to be this form of the crystal, though it may grow in another, or be amorphous.", "method": "Plane-wave PAW DFT in our DFT code. rev-vdW-DF2 made the structures and vibrations, from starts that learned potentials proposed, and r²SCAN+rVV10, optB88-vdW and RPBE are single points on those structures. optB88-vdW is close kin to rev-vdW-DF2, so their agreement shows little. RPBE has no dispersion, so it binds large fragments too weakly, to the slab and to each other. A star marks what is adsorbed. Energies are electronic, with no zero-point energy unless they say so. PET-MAD ran with D3 dispersion. The slab is Al80Cu30, with its lowest 60 atoms held, in a cell of 1.83 nm² by 25 Å, with a dipole correction. Its k-mesh is 2×2 shifted for structures and 3×3 for energies, which are extrapolated from a Gaussian smearing of 0.2 eV. Each energy had a search for lower electronic states. rev-vdW-DF2's also tested for a magnet, and the other methods have spin only where it found one. In a bond or a structure the slab's atoms are marked (s) and the layer's (l), and z is from the slab's highest atom under the layer alone. Atoms count as bonded within 1.22 times the sum of their covalent radii plus 0.1 Å, and hollows of different stacking aren't told apart. Wavenumbers are with the slab held still, so by the reduced mass the stretch of a bond to one of its atoms is too low, by up to about half where that atom is much the lighter. The layer is held still too, so the stretch of a heavy atom's bond to one of its light atoms can be several times too low. The layer's copies are spectators, and whatever the equation names is added to them. Every structure has that same count, which stay whole on the slab but are arranged anew, and its energy is taken against the layer alone, as its own search arranged it, which needn't be the lowest way. What is added can squeeze the spectators into the rest of a small cell, which can cost more than on a wide face at this coverage. Only a metal atom that is added, bare or in a complex, may bond to spectators, and not if one of its ligands is their like. Any other bond to one counts as another species, and so as another step. Whether such a layer would form, or last at a process's temperature, isn't tested here. Each reactant and product is at its lowest found, in a cell of its own with the whole layer. But Cu(dmap)2* was sought by landing the free molecule, so a lower form may lie behind a barrier. A path may pass through such a form, and the values still count from the given one.", "the_layer_alone_in_rev-vdW-DF2": {"copies_by_their_bonds": {"H to 1 Al": 14, "H to 2 Al": 14, "H to 1 Al and 1 Cu": 2}, "copies_under_a_slab_atom": 4, "it_rebuilds_the_face": "It moves atoms of the slab by up to about 1.4 Å."}, "search": "The learned potential PET-MAD began 32 scans, tried tops in 112 further arrangements of the spectators, and refined the lowest. A further search put DFT's top on the clean face among the spectators. Another search began from a low pose of Cu(dmap)2* that DFT had relaxed. DFT tried only the lowest few paths, and a lower one may exist. Moves between sites, of the spectators too, are taken to be faster than the step.", "known_errors": ["Against 15 barriers of small molecules on Ru, Rh, Ir and NiAl, derived from measurements (three are those of functionals that match molecular beams, one of them RPBE), the mean absolute error was 0.41 eV (46% of the mean size) in rev-vdW-DF2, 0.50 (55%) in r²SCAN+rVV10, 0.35 (39%) in optB88-vdW and 0.16 (18%) in RPBE. On average rev-vdW-DF2 put the 7 from the gas 0.56 eV (77%) too low, the 5 splittings on the surface 0.29 eV (31%) too low and the 3 recombinations 0.28 eV (22%) too high. In rev-vdW-DF2, 29 differences between them of over 0.2 eV (0.87 on average) were 58% off, and 86% had the right sign. So rev-vdW-DF2 missed our pass mark (0.2 eV and 25%, with differences under 50% off and 85% right in sign). RPBE met it. Trends between faces are barely tested. No measured case had a halogen, a precursor or a large ligand, or was on Mo or a silicide.", "In all 26 whole reactions that were checked against tabulated enthalpies (of metal halides, carbonyls and RuO₄), all four methods put the way from the gaseous precursor to the film too far uphill, by a mean 1.6 to 1.9 eV a molecule (47% to 57% of the mean size). Their spread doesn't show this error, and how it's shared among the steps is unknown.", "That check is of clean faces. Among spectators only two values were checked, water's binding among O on Ru and CO's barrier to burning among O on Rh (with 0.44 of a layer, against the measured 0.5), and the mean absolute error was 0.18 eV (20% of the mean size) in rev-vdW-DF2, 0.33 (37%) in r²SCAN+rVV10, 0.18 (21%) in optB88-vdW and 0.27 (30%) in RPBE. These are too few for a pass.", "A lower arrangement may exist. A fragment that is no step's reactant has seldom had such a start.", "Of 161 random states and tops on covered faces, a search twice as long from another seed found one lower by over 0.1 eV for 29 (18%), by 1.12 eV at most, and only a higher one for 25. It found one for 1 of the 2 that had none.", "In 14 random cases with no spin in the narrower cells, VASP's r²SCAN+rVV10 gave the saddles' heights over their two ends within 0.008 eV of this program's on average (1.0% of their mean size), and 0.04 eV at worst."], "outcome": "The top is a saddle that was converged on DFT's forces, with a negative curvature along its mode. DFT relaxations from its two sides gave the structures before and after it. Those could stop at 0.05 eV/Å, so either may be a shelf and no true minimum. The Cu–O distance is already 2.46 Å in the minimum before this saddle, as such a bond is stretched in the reactant too. DFT also followed that first stretch, and its top lies 1.50 eV lower in rev-vdW-DF2.", "top_above_the_reactants_eV": {"covered": {"rev-vdW-DF2": 1.95, "r²SCAN+rVV10": 2.4, "optB88-vdW": 2.15, "RPBE": 1.99, "range": "0.45 eV, 21% of their mean size (0.45 eV without RPBE)"}, "clean": {"r²SCAN+rVV10": 1.25, "optB88-vdW": 1.43, "RPBE": 1.27}}, "rise_of_the_top_from_the_clean_face_eV": {"r²SCAN+rVV10": 1.4, "optB88-vdW": 1.79, "RPBE": 2.66, "signs": "agree"}, "rates": {"about": "By transition-state theory, at kT/h over the highest in free energy of the top and the two sides, with no tunnelling, diffusion or count of equivalent paths. Where two fragments meet, a constant is per site, and is to be multiplied by both coverages. The adsorbate's atoms vibrate harmonically on a rigid slab, with imaginary modes and those under 50 cm⁻¹ raised to that, which understates the entropy of what is loosely bound. They leave out the layer's own vibrations and the entropy of its arrangements. The products apart have no energy here, so no rise to them is counted.", "°C": [200, 300, 400], "forward": {"rev-vdW-DF2_zero_point_change_to_the_top_eV": -0.06, "rev-vdW-DF2_prefactor_over_the_top_at_300_°C_per_s": "1.1e+13", "log10_rate_constant_per_s": {"rev-vdW-DF2": [-7.1, -3.5, -1.0], "r²SCAN+rVV10": [-11.9, -7.5, -4.4], "optB88-vdW": [-9.3, -5.3, -2.6], "RPBE": [-7.5, -3.9, -1.3], "range": [4.8, 4.0, 3.4], "range_without_RPBE": [4.8, 4.0, 3.4]}}}, "in_rev-vdW-DF2": {"apart": {"Cu(dmap)2*": "Cu to 4 Al and 1 Cu; O to 1 Al; N to 1 Al; O to 2 Al; Cu to a spectator's H", "H*": "H to 1 Al and 1 Cu"}, "along_the_path": {"before": {"eV_against_the_top_on_the_structures_mesh": -1.52, "parting_Cu1–O8_Å": 2.46, "forming_O8–H40_Å": 2.81, "bonded": "Cu to 4 Al and 1 Cu; O to 1 Al; N to 1 Al; O to 2 Al; H to 1 Al; Cu to a spectator's H"}, "top": {"eV_against_the_top_on_the_structures_mesh": 0.0, "parting_Cu1–O8_Å": 2.74, "forming_O8–H40_Å": 1.23, "bonded": "Cu to 3 Al and 1 Cu; O to 1 Al; N to 1 Al; O to 2 Al; Cu to a spectator's H"}, "after": {"eV_against_the_top_on_the_structures_mesh": -0.09, "parting_Cu1–O8_Å": 2.85, "forming_O8–H40_Å": 1.03, "bonded": "Cu to 3 Al and 1 Cu; O to 1 Al; N to 1 Al; O to 2 Al; Cu to a spectator's H"}}, "at_the_top": {"bonds_to_the_slab_Å": {"Cu1–Al(s)": [2.47, 2.53, 2.56], "Cu1–Cu(s)": [2.51], "O8–Al(s)": [1.89], "N12–Al(s)": [2.13], "O27–Al(s)": [1.9, 1.91]}, "own_bonds_Å": {"C2–C6": 1.52, "C6–O8": 1.44, "C6–C9": 1.54, "C9–N12": 1.5, "N12–C13": 1.49, "N12–C17": 1.49, "C21–C25": 1.52, "C25–O27": 1.46, "C25–C28": 1.53, "Cu1–N31": 2.16, "C28–N31": 1.48, "N31–C32": 1.48, "N31–C36": 1.48, "Cu1–H40": 1.84, "O8–H40": 1.23}, "bader_charge_e": "not given, as its basins were doubtful", "work_function_eV": {"the_layer_alone": 5.38, "with_it": 3.26}, "wavenumbers_cm-1": "1144i 56 75 80 86 101 109 113 127 142 154 177 181 190 200 209 222 225 231 238 239 256 279 285 290 310 320 338 343 349 429 430 440 454 455 464 508 531 563 644 766 786 819 825 850 901 909 911 924 972 973 987 1004 1023 1029 1064 1081 1084 1090 1107 1123 1134 1156 1165 1172 1212 1224 1226 1260 1279 1298 1316 1317 1328 1355 1360 1363 1377 1386 1395 1414 1414 1420 1424 1426 1428 1431 1433 1436 1438 1441 1442 1449 1450 1462 1463 2849 2861 2881 2883 2897 2906 2921 2928 2941 2945 2958 2968 2998 3009 3011 3012 3016 3019 3025 3046 3046 3051 3056 3061", "to_the_nearest_spectators_Å": ["Cu1–H(l) 1.79", "H20–H(l) 1.95", "H7–H(l) 2.17"], "structure_Å": "Cu1 0.00 0.00 0.52; C2 -2.02 -3.87 2.66; H3 -2.95 -3.86 2.08; H4 -2.04 -3.04 3.38; H5 -1.97 -4.82 3.22; C6 -0.82 -3.74 1.74; H7 -0.83 -4.57 1.01; O8 -0.95 -2.52 0.99; C9 0.53 -3.75 2.49; H10 1.11 -2.84 2.25; H11 0.37 -3.78 3.58; N12 1.39 -4.93 2.13; C13 2.66 -4.84 2.90; H14 3.16 -3.89 2.70; H15 3.33 -5.66 2.59; H16 2.44 -4.93 3.98; C17 0.69 -6.18 2.55; H18 0.45 -6.10 3.62; H19 -0.24 -6.32 1.98; H20 1.34 -7.03 2.37; C21 3.75 1.56 2.43; H22 4.76 1.75 2.05; H23 3.65 2.09 3.39; H24 3.66 0.48 2.61; C25 2.70 2.10 1.47; H26 3.03 3.12 1.17; O27 2.60 1.31 0.24; C28 1.31 2.34 2.06; H29 1.46 2.88 3.02; H30 0.75 3.03 1.41; N31 0.41 1.18 2.29; C32 0.96 0.23 3.28; H33 1.24 0.76 4.21; H34 1.82 -0.30 2.87; H35 0.18 -0.51 3.52; C36 -0.86 1.72 2.81; H37 -0.68 2.24 3.78; H38 -1.57 0.90 2.97; H39 -1.29 2.43 2.10; H40 0.04 -1.80 0.91; Cu(s) -0.23 -0.34 -1.95; Al(s) -2.10 0.79 -0.71; Al(s) 1.18 1.52 -1.02; Al(s) 1.60 -1.57 -0.65; Al(s) -1.51 -2.26 -0.81; Al(s) 1.89 -4.71 0.06; Al(s) 4.07 0.50 -0.64; H(l) -1.75 0.19 0.83; H(l) 1.91 -7.89 0.70; H(l) -2.15 -6.29 0.82"}}, "notes": ["Some of the clean face's values are from a cell of another width.", "On the clean face, the Cu–O distance is already 2.26 Å in the minimum before the saddle, which is past what counts as a bond. "], "doubts": ["Some of these results are doubtful; see the notes after them."], "notes_on_the_results": {"doubts": ["Cu(dmap)2*, with the layer, moves an atom of the slab by about 1.55 Å, so it doesn't simply lie on the face as that was cut.", "Cu(dmap)2* is 0.75 eV higher in rev-vdW-DF2 in the lowest pose found with no bond past the usual limit.", "In rev-vdW-DF2 1 of 6 starts of Cu(dmap)2* didn't stay as they were. The lowest of those became Cu(dmap)* + dmap*, 0.32 eV above the given state, which may be short-lived.", "On PET-MAD 26 of 112 starts of Cu(dmap)2* broke up, so it may split where it reaches the slab, as most of those starts put it in a ready hole in the layer. Its state is only the lowest that stayed whole.", "Cu(dmap)2* on the clean face is 0.27 eV higher in rev-vdW-DF2 in the lowest pose found with no bond past the usual limit.", "H*, with the layer, moves an atom of the slab by about 1.59 Å, so it doesn't simply lie on the face as that was cut.", "The top, with the layer, moves an atom of the slab by about 1.61 Å, so it doesn't simply lie on the face as that was cut."]}, "run_times": ["a search for a fragment's layers with the learned potential PET-MAD (153 atoms): 3,264 s on 16 vCPUs (AMD EPYC).", "anneals by molecular dynamics, and relaxations with a learned potential, and not DFT (140 atoms): 100 s on one shared H100.", "relaxations with a learned potential, and not DFT (140 atoms): 2 s on one shared H100.", "rev-vdW-DF2 relaxation of a slab in our DFT code, 5 runs (140 atoms): 81 to 147 s each on 16 vCPUs (AMD EPYC, Intel Xeon).", "rev-vdW-DF2 single point on a slab in our DFT code, with a search for lower electronic states, 4 runs (140 to 180 atoms): 32 to 263 s each on 16 vCPUs (AMD EPYC, Intel Xeon).", "a search for a fragment's poses with the learned potential PET-MAD (149 atoms): 1,717 s on 16 vCPUs (AMD EPYC).", "a search for a step's saddles with the learned potential PET-MAD, 4 runs (150 to 180 atoms): 1,602 to 8,302 s each on 16 vCPUs (Intel Xeon).", "a search for a fragment's poses among spectators with the learned potential PET-MAD (179 atoms): 3,561 s on 16 vCPUs (AMD EPYC).", "rev-vdW-DF2 search for a saddle and its ends in our DFT code, with the learned potential PET-MAD choosing the steps, 7 runs (180 atoms): 270 to 3,692 s each on 16 vCPUs (AMD EPYC, Intel Xeon).", "r²SCAN+rVV10 single point on a slab in our DFT code, with a search for lower electronic states, 2 runs (140 to 180 atoms): 163 to 203 s each on 16 vCPUs (AMD EPYC).", "optB88-vdW single point on a slab in our DFT code, with a search for lower electronic states, 2 runs (140 to 180 atoms): 138 to 181 s each on 16 vCPUs (Intel Xeon).", "RPBE single point on a slab in our DFT code, with a search for lower electronic states, 2 runs (140 to 180 atoms): 58 to 354 s each on 16 vCPUs (AMD EPYC, Intel Xeon).", "rev-vdW-DF2 force constants of an adsorbate by finite differences in our DFT code, 7 runs (180 atoms): 690 to 1,383 s each on 16 vCPUs (AMD EPYC, Intel Xeon)."]}